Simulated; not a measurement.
{"step": "H in the O vacancy + H on a nearby anion → the vacancy + H₂, in a cell of charge +2", "site": "a vacancy of O", "place": "2.0 Å into the amorphous HfO₂ from interface 2, amorphous InGa₃Zn₂O₈ over amorphous HfO₂", "stack": "amorphous HfO₂ on amorphous InGa₃Zn₂O₈", "series": ["the reactions of one O vacancy (at O111, a vacancy of O) in a stack of amorphous HfO₂ on amorphous InGa₃Zn₂O₈, by the reagent", "the step H in the O vacancy + H on a nearby anion → the vacancy + H₂, in a cell of charge +2, at the O vacancy of amorphous HfO₂ in a stack of amorphous HfO₂ on amorphous InGa₃Zn₂O₈, by its depth at interface 2, amorphous InGa₃Zn₂O₈ over amorphous HfO₂", "H in the O vacancy + H on a nearby anion → the vacancy + H₂, in a cell of charge +2, at the vacancy that O111 leaves in a stack of amorphous HfO₂ on amorphous InGa₃Zn₂O₈, and in stacks made from the same glass, by the channel's share of In among In and Ga"], "model": "The clean cell has 260 atoms and is 11.0 × 11.0 Å in the plane. It repeats 14 Å of amorphous InGa₃Zn₂O₈ and 12 Å of amorphous HfO₂, with no vacuum. The periodic stack has 14 Å of amorphous InGa₃Zn₂O₈ and 12 Å of amorphous HfO₂, with two abrupt interfaces and no hydrogen. Both glasses were melted and quenched together, with walls to keep their cations from mixing, on the learned potential NEP89, and then annealed on the learned potential PET-MAD, while a restraint kept the layers from polarising along the normal. This one was chosen from 8 that r²SCAN relaxed, by their energies, gaps, built-in fields and odd coordinations. It was quenched as InGaZnO₄, and Ga then replaced half of the In, evenly in depth and on the sites with fewer neighbours. r²SCAN aged it by keeping whichever of 601 local disturbances lowered it, and relaxed its atoms and its period at a fixed area. The glass rearranged on that replacement, with atoms moving by up to 2.3 Å, so a site may have other neighbours than in the InGaZnO₄ stack. It is one model of many possible local structures.", "method": "Plane-wave PAW DFT in our DFT code, with waves that fade out about a cutoff of 510 eV and end at 561, the one k-point (¼, ¼, ¼) and 0.01 eV of Gaussian smearing. A model of springs sketched routes for this step, with its possible partners and the sides from which they meet. A learned potential followed those, and proposed 4 routes. The meta-GGA r²SCAN took a single point at each one's top, and relaxed the ends of each, with all atoms free in a fixed lattice. It ran a climbing-image nudged elastic band of five inner images on 2 of them, and the one with about the lowest top is given, with a preference for the named bonds and for low ends. The screened hybrid HSE06 then relaxed that route's ends and band again. The values in the double range-separated hybrid HISS are single points on HSE06's structures. A charge's periodic images are removed by this study's own solution of Komsa and Pasquarello's model for layered dielectrics. A band edge is the bulk's in the same functional, lined up by the potential in its layer. Every functional's start, top and end were solved with a search for lower electronic states. This is one step at one site of one model, and another mechanism can be lower. The energies have no vibrations, tunnelling or temperature.", "known_errors": "Against 10 measured activation energies of H₂'s reaction with dangling bonds and of the H's loss, with zero-point terms, HSE06 was 0.35 eV off on average (16% of their size). That missed our marks, but beat predicting no change between like cases. The others' mean misses were: HISS 0.36 eV (17%), r²SCAN 0.39 eV (18%). At the Si and Ge of a channel, its barriers counted from H₂ in the gas were on average 0.33 eV too low (21%), and its energies to free an H atom 0.48 eV too high (18%). Some of the measured barriers count from H₂ dissolved in the oxide, which could move that first error by 0.1 eV (6%) either way. Those are all in Si, SiGe, SiC or SiO₂, and no other material's, passivant's or step's energy was checked. In 162 cases drawn at random, a wider search from another seed found a top over 0.1 eV lower in r²SCAN for 11, by up to 1.05 eV (65% of its barrier). In 124 cases, VASP's r²SCAN barrier on the same structures differed by 0.01 eV on average (0.9%).", "notes": ["In r²SCAN another route's start, with the reactants placed otherwise, lies 0.06 eV under this one's, so the barrier from there is that much higher."], "conventions": "The reaction energy is the end's less the start's. Each is this route's own local minimum, with the reactants or the products side by side, and their lowest form can lie well under it. Atoms keep their numbers in the clean stack, but for added ones and the site's own H, which follow those, and z runs across the layers. Each near atom is given in one periodic image, so a bond may cross the cell's edge. An IAO charge is an atom's charge in our DFT code's intrinsic atomic orbitals. This thin cell's gap is wider than the bulk's, so it can hold a carrier on atoms that it would leave in a thick layer.", "bonds_in_HSE06": {"broken": ["In24–O231", "Hf152–H261", "O207–H262"], "formed": ["Hf152–O231", "H261–H262"]}, "barrier_eV": {"HSE06": 0.97, "HISS": 1.04, "r²SCAN": 0.88}, "reverse_barrier_eV": {"HSE06": 0.09, "HISS": 0.13, "r²SCAN": 0.1}, "reaction_energy_eV": {"HSE06": 0.88, "HISS": 0.91, "r²SCAN": 0.78}, "agreement_of_the_functionals": {"spread_of_the_barrier": "0.16 eV, or 16% of HSE06's barrier", "all_give_the_reaction_energy_one_sign": true}, "paths": {"HSE06": {"distance_along_it_angstrom": [0.0, 0.52, 1.0, 1.51, 2.0, 2.44, 2.82], "uncorrected_energy_eV": [0.0, 0.05, 0.18, 0.52, 1.01, 0.94, 0.92], "lengths_angstrom": {"In24–O231": [2.21, 2.47, 2.74, 2.76, 2.76, 2.74, 2.72], "Hf151–H261": [2.12, 2.08, 2.09, 2.1, 2.17, 2.26, 2.3], "Hf152–O231": [3.01, 2.56, 2.34, 2.26, 2.17, 2.15, 2.14], "Hf152–H261": [2.0, 2.03, 2.14, 2.46, 2.71, 2.66, 2.63], "O207–H262": [0.98, 0.98, 0.97, 1.0, 1.38, 1.76, 1.89], "H261–H262": [2.23, 2.3, 1.96, 1.43, 0.89, 0.78, 0.77]}}, "r²SCAN": {"distance_along_it_angstrom": [0.0, 0.43, 0.88, 1.34, 1.74, 2.13, 2.58], "uncorrected_energy_eV": [0.0, 0.05, 0.24, 0.58, 0.91, 0.84, 0.81], "lengths_angstrom": {"In24–O231": [2.23, 2.43, 2.61, 2.67, 2.68, 2.67, 2.65], "Hf151–H261": [2.12, 2.1, 2.1, 2.12, 2.17, 2.26, 2.31], "Hf152–O231": [2.96, 2.6, 2.42, 2.29, 2.21, 2.18, 2.17], "Hf152–H261": [1.99, 2.02, 2.16, 2.49, 2.68, 2.67, 2.62], "O207–H262": [0.98, 0.98, 0.98, 1.02, 1.37, 1.73, 1.91], "H261–H262": [2.25, 2.24, 1.82, 1.35, 0.91, 0.78, 0.77]}}}, "hydrogen's_vibrations_in_r²SCAN": {"moving_atoms_with_all_others_held": ["H261", "H262"], "harmonic_modes_per_cm": {"start": [758, 889, 963, 1168, 1417, 3331], "top": ["331i", 736, 804, 1251, 1515, 2134], "end": [352, 594, 642, 752, 1149, 3929]}, "zero_point_energy_to_add_eV": {"barrier": {"H": -0.129, "D": -0.092}, "reverse_barrier": {"H": -0.061, "D": -0.043}, "reaction_energy": {"H": -0.069, "D": -0.049}}}, "rates": {"about": "Estimates as (kT/h) exp(−barrier/kT), with any zero-point term above, and with no entropy or tunnelling. They are for atoms that already lie as at that end, so the supply of a reactant isn't in them. A barrier under 0.15 eV has none, nor has a path with no top between its ends, or an end that is held or that lies over a dip. The isotope ratio is from the harmonic partition functions of the modes above. An error of 0.1 eV is a factor of 18 at 125 °C, and of 6 at 400 °C.", "forward at 125 °C": {"log10_per_second": {"HSE06": 2.3, "HISS": 1.4, "r²SCAN": 3.4}, "spread_in_decades": 2.0, "rate_over_that_with_D_for_every_moving_H": 3.2}, "forward at 400 °C": {"log10_per_second": {"HSE06": 6.9, "HISS": 6.3, "r²SCAN": 7.5}, "spread_in_decades": 1.2, "rate_over_that_with_D_for_every_moving_H": 2.1}}, "electrons_in_HSE06": {"gap of amorphous InGa₃Zn₂O₈, eV": 2.86, "start": {"iao_charges": {"H261": -0.32, "H262": 0.38, "Hf152": 1.46, "Hf151": 1.5, "Hf157": 1.55, "O207": -0.76}, "localised orbitals over the valence edge of amorphous InGa₃Zn₂O₈": [{"eV": 5.37, "spin": "both", "filling": 0.0, "largest_shares": {"Hf152": 0.1, "Hf151": 0.05, "H261": 0.05, "In39": 0.02}}]}, "top": {"iao_charges": {"H261": -0.18, "H262": 0.2, "Hf152": 1.54, "Hf151": 1.5, "Hf157": 1.58, "O207": -0.82}, "localised orbitals over the valence edge of amorphous InGa₃Zn₂O₈": [{"eV": 5.27, "spin": "both", "filling": 0.0, "largest_shares": {"Hf152": 0.14, "H261": 0.05, "Hf151": 0.05, "O192": 0.03}}]}, "end": {"iao_charges": {"H261": -0.03, "H262": 0.11, "Hf152": 1.53, "Hf151": 1.54, "Hf157": 1.57, "O207": -0.85}, "localised orbitals over the valence edge of amorphous InGa₃Zn₂O₈": [{"eV": 5.27, "spin": "both", "filling": 0.0, "largest_shares": {"Hf152": 0.15, "H261": 0.06, "Hf151": 0.04, "H262": 0.04}}]}}, "ends_in_HSE06": {"start": [{"atom": "H261", "bonds_angstrom": {"Hf152": 1.996, "Hf151": 2.116, "Hf157": 2.418}, "bond_angles_degrees": [108.7, 111.1, 140.0]}, {"atom": "H262", "bonds_angstrom": {"O207": 0.977}}, {"atom": "Hf152", "bonds_angstrom": {"O67": 1.98, "H261": 1.996, "O233": 2.012, "O107": 2.094, "O224": 2.096, "O192": 2.107}}, {"atom": "Hf151", "bonds_angstrom": {"O200": 1.925, "O100": 1.98, "O106": 2.011, "H261": 2.116, "O192": 2.158, "O207": 2.611}}, {"atom": "Hf157", "bonds_angstrom": {"O138": 1.959, "O205": 2.0, "O86": 2.019, "O224": 2.139, "O71": 2.145, "H261": 2.418}}, {"atom": "O207", "bonds_angstrom": {"H262": 0.977, "Ga31": 1.916, "Hf149": 2.45, "Hf151": 2.611}, "bond_angles_degrees": [88.5, 89.2, 105.8, 109.3, 115.2, 137.2]}], "end": [{"atom": "H261", "bonds_angstrom": {"H262": 0.767, "Hf151": 2.301, "Hf157": 2.428}, "bond_angles_degrees": [82.4, 92.1, 150.4]}, {"atom": "H262", "bonds_angstrom": {"H261": 0.767}}, {"atom": "Hf152", "bonds_angstrom": {"O67": 2.0, "O233": 2.017, "O107": 2.037, "O192": 2.117, "O231": 2.143, "O224": 2.272}}, {"atom": "Hf151", "bonds_angstrom": {"O200": 1.923, "O100": 1.967, "O106": 2.014, "O192": 2.13, "H261": 2.301, "O207": 2.577}}, {"atom": "Hf157", "bonds_angstrom": {"O138": 1.944, "O205": 1.999, "O86": 2.01, "O71": 2.14, "O224": 2.208, "H261": 2.428}}, {"atom": "O207", "bonds_angstrom": {"Ga31": 1.839, "Hf149": 2.168, "Hf151": 2.577}, "bond_angles_degrees": [108.2, 113.6, 137.9]}]}, "near_atoms_in_HSE06_angstrom": {"start": {"H262": [0.87, 0.21, -0.11], "H261": [-1.06, -0.87, -0.34], "O207": [0.65, 0.91, 0.54], "Hf151": [-1.69, 1.14, -0.6], "Ga31": [0.63, 0.16, 2.3], "O205": [0.94, -0.65, -1.98], "O233": [-0.56, -1.19, 2.28], "O192": [-2.62, 0.28, 1.15], "Hf157": [0.44, -2.48, -1.33], "O200": [-1.98, 0.28, -2.3], "O244": [3.03, -0.14, -0.27], "O224": [-0.93, -3.2, 0.14], "Hf149": [2.89, 1.83, 0.23], "Hf152": [-2.1, -1.76, 1.11], "O100": [-0.84, 2.86, -1.07], "O86": [1.91, -2.73, 0.04], "O62": [2.28, -0.64, 2.55], "O75": [-0.25, 1.24, 3.51], "O61": [-0.48, 3.21, 1.94], "O71": [-0.82, -2.34, -3.06], "O108": [1.93, 3.56, -0.26], "O106": [-3.61, 1.69, -0.85], "O238": [3.02, 1.9, 2.29], "Ga7": [-0.33, -4.2, 1.79], "O67": [-3.74, -2.58, 0.37], "Ga10": [-0.73, -2.34, 3.87], "O138": [1.44, -3.56, -2.62], "O107": [-1.97, -3.27, 2.56], "O231": [-3.12, -1.27, 3.91], "O258": [-0.76, 5.43, -1.23], "In24": [-3.14, -1.12, 6.11]}, "top, those over 0.1 Å from the start": {"H262": [0.0, 0.0, 0.0], "H261": [-0.65, -0.54, -0.29], "O207": [0.72, 1.0, 0.64], "Hf151": [-1.79, 1.29, -0.58], "O205": [1.03, -0.79, -2.1], "O200": [-1.98, 0.28, -2.19], "O224": [-0.99, -3.05, 0.21], "Hf149": [2.71, 1.75, 0.23], "Hf152": [-2.31, -1.76, 1.47], "O100": [-0.89, 2.97, -1.06], "O61": [-0.57, 3.25, 1.97], "O106": [-3.7, 1.79, -0.88], "Ga7": [-0.3, -4.12, 1.72], "O107": [-1.97, -3.39, 2.66], "O231": [-3.09, -1.26, 3.44], "O258": [-0.73, 5.55, -1.21]}, "end, those over 0.1 Å from the start": {"H262": [-0.23, -0.45, -0.17], "H261": [-0.86, -0.82, -0.41], "O207": [0.61, 1.07, 0.58], "Hf151": [-1.7, 1.31, -0.53], "Ga31": [0.57, 0.19, 2.19], "O205": [1.04, -0.85, -2.09], "Hf157": [0.47, -2.62, -1.36], "O200": [-1.9, 0.28, -2.13], "O224": [-1.0, -3.05, 0.22], "Hf149": [2.64, 1.75, 0.22], "Hf152": [-2.36, -1.77, 1.52], "O100": [-0.9, 3.03, -1.06], "O61": [-0.58, 3.27, 1.97], "Ga7": [-0.3, -4.1, 1.73], "O67": [-3.73, -2.68, 0.39], "O138": [1.45, -3.67, -2.67], "O107": [-1.99, -3.4, 2.69], "O231": [-3.11, -1.26, 3.46], "O258": [-0.7, 5.61, -1.22]}}, "other_routes_in_r²SCAN": ["Its top lies 0.12 eV over the given one's."], "run_times": ["r²SCAN relaxation in our DFT code (260 atoms): 227 s on 16 vCPUs (AMD EPYC).", "r²SCAN single point with a search for lower states in our DFT code, 4 runs (260 to 261 atoms): 201 to 538 s each on 32 vCPUs (AMD EPYC, Intel Xeon).", "sketches of the reaction's routes from a model of springs: 5 s on 2 vCPUs (Intel Xeon).", "searches for saddles and their ends with a learned potential, and not DFT (261 atoms): 51 s on one shared H100.", "r²SCAN single point in our DFT code, 4 runs (261 atoms): 64 to 95 s each on 16 vCPUs (AMD EPYC, Intel Xeon).", "r²SCAN relaxation of a reaction's end in our DFT code, 8 runs (261 atoms): 158 to 374 s each on 16 vCPUs (AMD EPYC, Intel Xeon).", "r²SCAN elastic band in our DFT code, 2 runs (261 atoms): 613 to 1,136 s each on 32 vCPUs (AMD EPYC, Intel Xeon).", "HSE06 relaxation in our DFT code (260 atoms): 405 s on 32 vCPUs (AMD EPYC).", "HSE06 single point with a search for lower states in our DFT code (260 atoms): 1,134 s on 32 vCPUs (AMD EPYC).", "HSE06 relaxation of a reaction's end in our DFT code, 2 runs (261 atoms): 22 to 33 s each on one H200.", "HSE06 elastic band in our DFT code (261 atoms): 138 s on one H200.", "HSE06 single point with a search for lower states in our DFT code, 3 runs (261 atoms): 61 to 64 s each on one H200.", "HISS single point with a search for lower states in our DFT code, 3 runs (261 atoms): 83 to 86 s each on one H200.", "HISS single point with a search for lower states in our DFT code (260 atoms): 1,857 s on 32 vCPUs (Intel Xeon).", "r²SCAN displacements of hydrogen in our DFT code, 3 runs (261 atoms): 465 to 1,465 s each on 16 vCPUs (AMD EPYC, Intel Xeon)."]}